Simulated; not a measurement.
{"material": "amorphous SiO₂/largely crystalline HfO₂ with an oxide layer of 50% B and 50% La", "family": "dipole layers between amorphous silica and largely crystalline hafnia", "design": {"dopant": "B", "codopant": "La", "share": 50}, "added_cations_1e14_per_cm2": {"B": 3.63, "La": 3.63}, "method": "Learned potentials made this structure. NEP89 quenched the two films, and PET-MAD relaxed them, and then, with every mass set to 25 u, melted the middle of the stack at 5000 K, held it at 3200 K for 4.5 ps, cooled it to 1400 K in 9 ps and then to 100 K, and relaxed it. r²SCAN at 500 eV (PAW, Γ point, dipole correction) then relaxed it for up to 12 steps, towards 0.12 eV/Å. Atoms tagged 0 stayed where the potentials put them, and those tagged 2 moved as one body. The undoped stacks' and crystalline oxides' values were calculated beforehand in the DFT code, with the same PAW files. A threshold shift is the vacuum step of a blank, which is the same stack with a layer of HfO₂, less this stack's.", "check_against_measurements": "This method missed its check: for six elements, differences between mean shifts were 0.32 V off, where 0.25 was allowed and predicting no change gives 0.44. That supports a large change's direction, and not its size. The other quantities are unchecked.", "limits": "There is no silicon channel, gate metal or fixed charge, and the layer was put at the interface by hand. The potentials have no explicit long-range electrostatics. PET-MAD's energies favour large dipoles more than r²SCAN's do, so it probably exaggerates differences between layers. The slab's free faces can set its gap. The melt's height is fixed by an assumed volume for each oxide, which the added thickness mostly repeats.", "note": "This is one small glass. Its step scatters from glass to glass by 0.6 to 1.2 V, depending on the layer, so only the mean of many is a prediction. A state's shares are as the DFT code divides it among the atoms, and another division would give other shares.", "zero_of_the_shifts": "The blank only adds HfO₂ to HfO₂, which should shift nothing, yet its vacuum step lies 0.26 ± 0.05 V from that of the stack with no layer, for an unknown cause. So the zero of these shifts is unsure by about that much, and those from the blank were mostly more negative than the measured ones.", "threshold_shift_of_all_cells_V": {"mean": -0.439, "standard_error": 0.071, "cells": 127, "mean_from_the_stack_with_no_layer": -0.179}, "r2SCAN": {"vacuum_step_hafnia_less_silica_eV": -1.864, "slab_gap_eV": 3.554, "highest_filled_state_shares": {"O": 0.95, "Si": 0.02, "Hf": 0.01, "B": 0.02, "La": 0.0}, "lowest_empty_state_shares": {"O": 0.39, "Si": 0.0, "Hf": 0.61, "B": 0.0, "La": 0.0}, "threshold_shift_V": 0.042, "largest_force_left_eV_per_angstrom": 0.062, "dopants": {"B": {"effective_coordination_number": 3.16, "oxygen_bond_angstrom": 1.4, "share_of_its_oxygens_on_Si": 0.31, "share_of_its_oxygens_on_Hf": 0.54}, "La": {"effective_coordination_number": 5.08, "oxygen_bond_angstrom": 2.408, "share_of_its_oxygens_on_Si": 0.47, "share_of_its_oxygens_on_Hf": 0.58}}, "Si_O_Si_bridges": 41, "oxygens_on_one_Si": 14, "O_O_bonds": 0}, "structure_from_the_learned_potentials": {"cell_angstrom": [10.5, 10.5, 29.0], "elements": "O O Si O O O O O O Si Si Si Si O O Si O Si O O O Si Si O O Si O O Si O O O O Si O Si Si O O Si O O O O O O O O Si O O O Si O O O O Si Si Si Si O Si Si O O O O O Si O O Hf O O Hf O Hf Hf O O O Hf Hf O O Hf O Hf O Hf O O O Hf O Hf O O O O O Hf O O O O O O O O O O O O O O O O Hf O O Hf Hf O O O Hf O O Hf Hf O O O Hf O O Hf Hf O Hf Hf Hf B B O O La La O O B O O O O O O La La O O B", "tags": "11001001010010001110111011101010100111100110100101100101011000010011101021212121212121112222221211111221222211121111211111121122221122221221212211111111111111111111", "positions_angstrom": [[8.523, 2.268, 19.146], [4.384, 8.775, 9.858], [0.344, 5.976, 6.199], [9.718, 9.804, 5.388], [3.413, 3.876, 10.054], [4.152, 6.838, 7.886], [7.251, 0.693, 5.272], [9.805, 1.17, 17.262], [0.529, 8.757, 7.506], [8.658, 0.201, 10.36], [0.458, 9.596, 8.879], [3.5, 6.407, 6.459], [7.256, 3.816, 11.617], [6.832, 5.11, 6.749], [0.654, 3.058, 7.931], [5.507, 4.121, 6.618], [7.153, 10.493, 9.71], [1.123, 7.366, 10.751], [8.024, 5.776, 9.115], [6.113, 8.684, 7.892], [2.021, 4.794, 11.966], [4.943, 3.476, 9.708], [8.755, 5.942, 10.584], [4.323, 5.068, 6.002], [1.118, 2.648, 10.437], [2.013, 8.548, 13.217], [7.152, 2.183, 11.778], [5.189, 3.599, 8.126], [0.248, 2.069, 9.218], [5.562, 2.706, 5.746], [8.702, 4.373, 11.145], [8.28, 10.356, 7.475], [8.98, 10.302, 15.496], [6.818, 10.139, 8.159], [4.544, 0.043, 5.356], [3.559, 2.223, 13.743], [2.318, 3.417, 11.184], [5.347, 10.437, 11.767], [9.558, 9.508, 9.698], [5.759, 1.071, 5.909], [3.595, 9.379, 7.506], [5.403, 8.032, 12.131], [5.001, 1.977, 10.336], [9.48, 6.137, 7.129], [2.775, 2.385, 12.343], [8.721, 3.647, 7.48], [3.735, 7.748, 5.497], [1.406, 8.688, 9.842], [0.486, 8.895, 5.872], [9.29, 1.671, 9.869], [10.309, 6.47, 10.355], [1.92, 6.02, 6.677], [4.563, 8.34, 8.31], [8.665, 10.401, 11.935], [1.916, 9.595, 5.428], [6.115, 4.266, 10.521], [0.292, 7.362, 5.303], [4.483, 9.108, 11.438], [5.667, 1.476, 11.72], [8.717, 0.44, 6.004], [3.476, 9.358, 5.878], [0.119, 4.393, 5.72], [10.071, 3.192, 6.715], [9.932, 1.546, 18.834], [9.642, 1.796, 6.002], [0.574, 0.648, 8.502], [1.01, 9.385, 14.15], [2.958, 1.059, 14.613], [5.126, 2.012, 13.212], [8.234, 5.179, 7.616], [7.942, 6.804, 11.692], [5.866, 0.78, 7.505], [6.628, 5.828, 22.201], [0.602, 2.575, 19.178], [4.879, 6.941, 21.91], [8.232, 9.145, 19.547], [6.627, 4.455, 23.673], [4.901, 4.455, 19.608], [1.38, 3.164, 23.301], [10.139, 8.24, 19.778], [3.13, 4.455, 23.672], [6.634, 0.318, 20.038], [8.379, 8.414, 23.297], [3.217, 1.426, 18.299], [1.382, 9.67, 21.714], [4.893, 0.292, 18.103], [10.136, 6.704, 18.257], [6.848, 4.466, 13.065], [3.128, 5.828, 22.199], [3.128, 9.705, 23.673], [10.129, 0.581, 22.197], [10.129, 4.458, 23.674], [3.129, 2.014, 23.728], [6.629, 7.264, 23.726], [1.389, 9.338, 19.529], [1.38, 4.419, 21.717], [3.115, 6.88, 18.172], [1.679, 5.176, 17.927], [4.664, 8.089, 17.744], [2.169, 2.529, 16.903], [6.506, 8.262, 19.837], [8.377, 4.419, 21.718], [8.379, 3.164, 23.301], [10.155, 5.372, 19.982], [10.129, 2.016, 23.725], [3.128, 7.264, 23.724], [4.879, 1.693, 21.911], [10.129, 7.267, 23.725], [2.961, 6.138, 15.998], [2.899, 7.501, 14.071], [8.882, 4.814, 17.886], [8.377, 9.669, 21.713], [4.867, 2.722, 17.165], [1.802, 0.006, 17.897], [6.36, 3.117, 19.4], [3.094, 0.348, 20.079], [8.378, 6.944, 21.91], [4.533, 5.304, 17.839], [6.657, 5.508, 20.056], [6.582, 1.432, 18.278], [3.099, 8.262, 19.765], [3.293, 3.12, 19.472], [3.312, 4.095, 16.586], [6.628, 0.578, 22.201], [8.375, 7.622, 18.129], [3.146, 5.658, 20.053], [10.128, 9.707, 23.667], [1.38, 8.414, 23.297], [4.878, 9.666, 21.716], [1.38, 1.696, 21.91], [8.162, 4.222, 19.654], [1.528, 4.23, 19.646], [4.88, 4.417, 21.715], [6.63, 2.014, 23.727], [6.63, 9.705, 23.672], [4.879, 8.412, 23.3], [9.562, 6.26, 16.244], [8.379, 1.695, 21.91], [3.128, 0.578, 22.201], [6.121, 6.495, 12.978], [1.378, 6.944, 21.909], [4.885, 9.314, 19.57], [10.128, 5.83, 22.201], [4.88, 3.163, 23.299], [8.551, 0.509, 16.619], [3.609, 6.701, 14.925], [7.258, 7.623, 14.304], [4.276, 5.642, 12.258], [6.612, 7.431, 16.485], [6.36, 3.208, 15.111], [0.814, 7.828, 12.304], [10.104, 0.288, 19.878], [8.653, 5.329, 16.596], [7.513, 1.62, 16.42], [1.311, 7.837, 17.94], [7.906, 10.284, 17.808], [3.036, 9.295, 12.19], [7.437, 5.078, 16.024], [4.963, 6.485, 14.79], [9.052, 8.824, 13.438], [1.026, 0.519, 15.719], [3.823, 3.566, 14.704], [2.618, 6.729, 10.848], [3.062, 5.736, 11.723]]}, "structure_after_r2SCAN": {"cell_angstrom": [10.5, 10.5, 29.0], "elements": "O O Si O O O O O O Si Si Si Si O O Si O Si O O O Si Si O O Si O O Si O O O O Si O Si Si O O Si O O O O O O O O Si O O O Si O O O O Si Si Si Si O Si Si O O O O O Si O O Hf O O Hf O Hf Hf O O O Hf Hf O O Hf O Hf O Hf O O O Hf O Hf O O O O O Hf O O O O O O O O O O O O O O O O Hf O O Hf Hf O O O Hf O O Hf Hf O O O Hf O O Hf Hf O Hf Hf Hf B B O O La La O O B O O O O O O La La O O B", "tags": "11001001010010001110111011101010100111100110100101100101011000010011101021212121212121112222221211111221222211121111211111121122221122221221212211111111111111111111", "positions_angstrom": [[8.489, 2.154, 18.963], [4.369, 8.779, 9.842], [0.344, 5.976, 6.199], [9.718, 9.804, 5.388], [3.407, 3.794, 10.033], [4.152, 6.838, 7.886], [7.251, 0.693, 5.272], [9.736, 1.06, 17.061], [0.529, 8.757, 7.506], [8.662, 0.193, 10.354], [0.458, 9.596, 8.879], [3.5, 6.407, 6.459], [7.292, 3.759, 11.534], [6.832, 5.11, 6.749], [0.654, 3.058, 7.931], [5.507, 4.121, 6.618], [7.155, 10.478, 9.713], [1.143, 7.313, 10.675], [8.002, 5.782, 9.1], [6.113, 8.684, 7.892], [2.04, 4.739, 11.953], [4.94, 3.42, 9.687], [8.78, 5.913, 10.537], [4.323, 5.068, 6.002], [1.055, 2.655, 10.434], [2.026, 8.489, 13.129], [7.192, 2.13, 11.702], [5.189, 3.599, 8.126], [0.222, 2.065, 9.202], [5.562, 2.706, 5.746], [8.733, 4.337, 11.072], [8.28, 10.356, 7.475], [8.946, 10.196, 15.295], [6.818, 10.139, 8.159], [4.544, 0.043, 5.356], [3.573, 2.123, 13.625], [2.298, 3.367, 11.152], [5.392, 10.379, 11.753], [9.563, 9.498, 9.697], [5.759, 1.071, 5.909], [3.595, 9.379, 7.506], [5.359, 7.968, 12.089], [5.027, 1.902, 10.26], [9.48, 6.137, 7.129], [2.732, 2.275, 12.264], [8.721, 3.647, 7.48], [3.735, 7.748, 5.497], [1.415, 8.666, 9.814], [0.486, 8.895, 5.872], [9.26, 1.663, 9.834], [10.329, 6.422, 10.276], [1.92, 6.02, 6.677], [4.563, 8.34, 8.31], [8.693, 10.405, 11.928], [1.916, 9.595, 5.428], [6.126, 4.208, 10.48], [0.292, 7.362, 5.303], [4.482, 9.086, 11.416], [5.716, 1.411, 11.629], [8.717, 0.44, 6.004], [3.476, 9.358, 5.878], [0.119, 4.393, 5.72], [10.071, 3.192, 6.715], [9.885, 1.428, 18.625], [9.642, 1.796, 6.002], [0.574, 0.648, 8.502], [1.023, 9.291, 14.087], [3.033, 0.948, 14.519], [5.136, 1.979, 13.087], [8.234, 5.179, 7.616], [7.973, 6.77, 11.651], [5.866, 0.78, 7.505], [6.573, 5.669, 21.952], [0.58, 2.423, 18.962], [4.824, 6.782, 21.661], [8.202, 8.991, 19.303], [6.571, 4.296, 23.424], [4.85, 4.312, 19.35], [1.325, 3.005, 23.052], [10.114, 8.104, 19.544], [3.075, 4.296, 23.423], [6.578, 0.181, 19.806], [8.324, 8.256, 23.048], [3.155, 1.331, 18.04], [1.326, 9.511, 21.465], [4.84, 0.2, 17.866], [10.146, 6.567, 18.014], [6.895, 4.412, 12.977], [3.072, 5.669, 21.95], [3.073, 9.546, 23.424], [10.074, 0.422, 21.948], [10.074, 4.299, 23.425], [3.074, 1.855, 23.479], [6.574, 7.105, 23.477], [1.342, 9.235, 19.26], [1.325, 4.26, 21.468], [3.054, 6.789, 17.967], [1.571, 5.119, 17.732], [4.556, 8.028, 17.513], [2.081, 2.485, 16.689], [6.442, 8.139, 19.528], [8.322, 4.26, 21.469], [8.324, 3.005, 23.052], [10.101, 5.239, 19.76], [10.074, 1.857, 23.476], [3.073, 7.105, 23.475], [4.824, 1.534, 21.662], [10.074, 7.108, 23.476], [2.882, 6.05, 15.807], [2.952, 7.435, 13.91], [8.893, 4.673, 17.643], [8.322, 9.51, 21.464], [4.777, 2.656, 16.985], [1.739, -0.072, 17.63], [6.327, 3.004, 19.145], [3.037, 0.231, 19.821], [8.323, 6.785, 21.66], [4.489, 5.234, 17.622], [6.601, 5.375, 19.811], [6.534, 1.302, 18.07], [3.039, 8.145, 19.56], [3.232, 3.002, 19.24], [3.247, 4.023, 16.375], [6.573, 0.42, 21.952], [8.359, 7.465, 17.915], [3.091, 5.521, 19.821], [10.073, 9.548, 23.418], [1.325, 8.256, 23.048], [4.823, 9.507, 21.467], [1.325, 1.537, 21.661], [8.12, 4.112, 19.404], [1.471, 4.101, 19.412], [4.825, 4.258, 21.466], [6.574, 1.855, 23.478], [6.574, 9.546, 23.423], [4.824, 8.253, 23.05], [9.583, 6.14, 16.01], [8.323, 1.536, 21.66], [3.073, 0.42, 21.952], [6.116, 6.427, 12.882], [1.323, 6.785, 21.66], [4.818, 9.206, 19.315], [10.073, 5.671, 21.952], [4.825, 3.004, 23.05], [8.503, 0.394, 16.414], [3.595, 6.594, 14.766], [7.206, 7.577, 14.217], [4.307, 5.56, 12.141], [6.537, 7.337, 16.37], [6.337, 3.15, 14.963], [0.837, 7.752, 12.23], [10.044, 0.152, 19.643], [8.648, 5.238, 16.374], [7.464, 1.496, 16.218], [1.277, 7.76, 17.705], [7.857, 10.145, 17.586], [3.023, 9.298, 12.131], [7.417, 5.008, 15.835], [4.941, 6.323, 14.671], [9.045, 8.706, 13.345], [0.947, 0.57, 15.456], [3.782, 3.501, 14.524], [2.623, 6.645, 10.757], [3.079, 5.669, 11.648]]}, "run_times": ["melt and quench of 2 cells with the learned potential PET-MAD, 64 runs (164 atoms): 2,577 to 6,967 s each on 4 vCPUs (AMD EPYC, Intel Xeon).", "r²SCAN relaxation, 128 runs (164 atoms): 108 to 1,309 s each on 16 vCPUs (AMD EPYC, Intel Xeon).", "HSE06 single point, 4 runs (164 atoms): 462 to 639 s each on 16 vCPUs (AMD EPYC)."]}